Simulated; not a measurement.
{"formula": "K2RhNp3O12", "space_group": "P1", "property": "Bader charges", "method": {"name": "r²SCAN+U (U = 1 eV on Np), with Bader's analysis of the density", "program": "our DFT code", "known_error": "In our tests on over 100 crystals, our DFT code's and VASP's mean charges of an element differed by 0.01 e in the median, and by about 0.3 e at most, in perchlorates, where our DFT code's match a calculation with all the electrons."}, "notes": ["Sites are numbered by element in the order of the structure's list, and are given only where an element's atoms differ by 0.05 e or more.", "A Bader charge is not an oxidation state: in a salt it's usually smaller, and in an alloy it also counts how the atoms share the space.", "Our own script averages the atoms' charges, and gives any maximum of the density on a bond between two like atoms of a non-metal or metalloid to those atoms.", "The values leave out spin–orbit coupling.", "The remaining notes are on the crystal's structure and ground state.", "The ground state's moments on neptunium are the spins alone, without the orbital moments that spin–orbit coupling brings. The real moments on neptunium, and their order, may be quite different, or they may vanish.", "The magnetic orders were compared without spin–orbit coupling, which is strong on Rh, and can change which is lowest.", "r²SCAN+U can choose the wrong magnetic order, or give one to a crystal that really has none."], "caution": "The crystal's structure or ground state is in some doubt; see the notes after the results.", "values": {"mean_charges_e": {"K": 0.91, "Rh": 1.78, "Np": 2.86, "O": -1.01}, "charges_of_unlike_sites_e": {"O1": -1.07, "O2": -0.98, "O3": -1.04, "O4": -1.04, "O5": -1.05, "O6": -0.95, "O7": -0.94, "O8": -1.08, "O9": -0.99, "O10": -1.09, "O11": -0.98, "O12": -0.97}, "mean_basin_volumes_Å3": {"K": 22.2, "Rh": 10.8, "Np": 14.4, "O": 15.9}}, "structure": {"cell": {"a": 7.456, "b": 7.471, "c": 7.516, "alpha": 63, "beta": 62.96, "gamma": 63.89}, "sites": [["K", "1a", 0, 0, 0], ["K", "1a", 0.3531, 0.3389, 0.1799], ["Rh", "1a", 0.8091, 0.5381, 0.5897], ["Np", "1a", 0.3093, 0.5421, 0.5902], ["Np", "1a", 0.8062, 0.5406, 0.0896], ["Np", "1a", 0.8074, 0.0389, 0.5889], ["O", "1a", 0.1091, 0.4823, 0.9346], ["O", "1a", 0.112, 0.4799, 0.5271], ["O", "1a", 0.1476, 0.8387, 0.5292], ["O", "1a", 0.4687, 0.2447, 0.6506], ["O", "1a", 0.5054, 0.5887, 0.2456], ["O", "1a", 0.5072, 0.5936, 0.6604], ["O", "1a", 0.7493, 0.8432, 0.5356], ["O", "1a", 0.7587, 0.8719, 0.8974], ["O", "1a", 0.7617, 0.46, 0.8892], ["O", "1a", 0.8663, 0.2075, 0.2786], ["O", "1a", 0.8663, 0.6062, 0.291], ["O", "1a", 0.8744, 0.2323, 0.6396]], "relaxed_in": "r²SCAN+U (U = 1 eV on Np)", "starting_structure": "a calculated one from the Alexandria database"}, "ground_state": {"method": "r²SCAN+U", "program": "our DFT code", "energy_above_hull_meV_per_atom": 99, "magnetic_order": "ferrimagnetic"}, "notes_on_the_results": {"notes": ["The basins leave out 9% of the cell, where the density is under 0.001 electrons per bohr³.", "The remaining notes are on the crystal's structure and ground state.", "The crystal's relaxation moved far from the starting structure.", "The crystal's relaxation began in space group R-3m with 18 atoms in the primitive cell, and didn't keep that symmetry.", "The crystal has moments on Rh, which has no U, and in our tests on such compounds so narrow a gap in r²SCAN+U was typically a seventh of HSE06's."]}, "run_times": {"this_property": ["Our DFT code, r²SCAN+U single point with Bader charges (18 atoms, 144 k-points, spin-polarised): 3.6 min on 16 vCPUs (Intel Xeon)."]}}